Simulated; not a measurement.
{"formula": "Sc2Ni15Ir2", "space_group": "R-3m", "property": "Bader charges", "method": {"name": "r²SCAN, with Bader's analysis of the density", "program": "our DFT code", "known_error": "In our tests on over 100 crystals, our DFT code's and VASP's mean charges of an element differed by 0.01 e in the median, and by about 0.3 e at most, in perchlorates, where our DFT code's match a calculation with all the electrons."}, "notes": ["Sites are numbered by element in the order of the structure's list, and are given only where an element's atoms differ by 0.05 e or more.", "A Bader charge is not an oxidation state: in a salt it's usually smaller, and in an alloy it also counts how the atoms share the space.", "Our own script averages the atoms' charges, and gives any maximum of the density on a bond between two like atoms of a non-metal or metalloid to those atoms.", "Electrons between the atoms, as in an electride, count as an atom's unless the density has a maximum there.", "The values leave out spin–orbit coupling.", "The remaining notes are on the crystal's structure and ground state.", "r²SCAN can give a metal moments that are too large, or that the real one lacks, and can choose the wrong order."], "structure": {"cell": {"a": 8.181, "c": 11.995}, "sites": [["Sc", "6c", 0, 0, 0.3409], ["Ni", "9d", 0.5, 0, 0.5], ["Ni", "18f", 0.3024, 0, 0], ["Ni", "18h", 0.1635, 0.8365, 0.4884], ["Ir", "6c", 0, 0, 0.1046]], "relaxed_in": "r²SCAN", "starting_structure": "a calculated one from the Alexandria database"}, "values": {"mean_charges_e": {"Sc": 1.7, "Ni": -0.15, "Ir": -0.6}, "charges_of_unlike_sites_e": {"Ni1": -0.06, "Ni2": -0.14, "Ni3": -0.2}, "mean_basin_volumes_Å3": {"Sc": 10.7, "Ni": 11.8, "Ir": 16.9}}, "ground_state": {"method": "r²SCAN", "program": "our DFT code", "energy_above_hull_meV_per_atom": 80, "magnetic_order": "ferromagnetic"}, "run_times": {"this_property": ["Our DFT code, r²SCAN single point with Bader charges (19 atoms, 500 k-points, spin-polarised): 2.0 min on 16 vCPUs (Intel Xeon)."]}}